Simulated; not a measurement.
{"formula": "CoAm2O4", "space_group": "P-1", "property": "band gap", "method": {"name": "HSE06, without phonons or spin–orbit coupling", "program": "dft", "known_error": "In our tests HSE06 left no gap in two magnets that are measured to have one of about 1 eV or more."}, "notes": ["The calculation keeps the crystal's symmetry, so it could miss a gap that needs orbitals or charges to order, or atoms to pair.", "The remaining notes are on the crystal's structure and ground state.", "The crystal's structure is within 0.1 Å of space group C2/m.", "Nearly all the compounds of Am from which the hull is built are copies of like elements' compounds, so a missing competing phase is likelier than usual.", "A partly filled 5f shell has several states in r²SCAN, and a calculation can end in one that is up to 0.1 eV per atom above the lowest, with another gap and another ranking of the magnetic orders. In our tests against measurement, r²SCAN bound trivalent americium too weakly, by about 0.8 eV for each Am atom, and tetravalent by 0.4. So it can make americium divalent where it really isn't.", "The ground state's moments on americium are the spins alone, without the orbital moments that spin–orbit coupling brings. In trivalent americium, the usual kind, the orbital moment cancels the spin, so americium may really have no moment.", "r²SCAN puts the filled 5f levels of americium too high and the empty ones too low, which can close a gap, and then makes its magnetic order unreliable.", "r²SCAN+U can choose the wrong magnetic order, or give one to a crystal that really has none.", "With a U, an order of the d orbitals can distort a crystal far more than it really does."], "caution": "Some of these results are doubtful; see the notes after them.", "values": {"band_gap_eV": 0.0, "sizes_of_the_largest_moments_within_atomic_spheres_μB": {"Am": 5.43, "Co": 2.5, "O": 0.14}}, "structure": {"cell": {"a": 3.865, "b": 6.822, "c": 7.583, "alpha": 106.12, "beta": 90.31, "gamma": 106.42}, "sites": [["Co", "1a", 0, 0, 0], ["Co", "1b", 0, 0, 0.5], ["Am", "2i", 0.3528, 0.7038, 0.1739], ["Am", "2i", 0.3626, 0.7297, 0.6794], ["O", "1d", 0.5, 0, 0], ["O", "1f", 0.5, 0, 0.5], ["O", "2i", 0.033, 0.0634, 0.266], ["O", "2i", 0.1711, 0.3618, 0.6324], ["O", "2i", 0.1768, 0.3482, 0.0402]], "relaxed_in": "r²SCAN+U (U = 2.3 eV on Co)", "starting_structure": "a guess, made by putting other elements into another crystal's structure, with its cell estimated from like compounds, by learned potentials and a fit to DFT's volumes"}, "ground_state": {"method": "r²SCAN+U", "program": "dft", "energy_above_hull_meV_per_atom": 188, "band_gap_eV": 0.0, "band_gap_with_spin_orbit_eV": 0.0, "magnetic_order": "ferrimagnetic"}, "notes_on_the_results": {"notes": ["It isn't counted as a half-metal in HSE06: the majority spin has a gap of 0.86 eV, but the Fermi level lies at or beyond its upper edge.", "HSE06's run for the gap ends with other moments than the ground state's: the net moment per formula unit goes from 9.41 to 9.07 μB.", "The remaining notes are on the crystal's structure and ground state.", "The crystal's relaxation began in space group C2/m with 14 atoms in the primitive cell, and didn't keep that symmetry.", "Two compounds that might be among its lowest competing phases, Co₅Am₆O₁₅ (structure by analogy, space group R32, with 26 atoms in its primitive cell) and Co₃Am₄O₁₀ (structure by analogy, space group P2_1/c, with 68 atoms in its primitive cell), went uncalculated, so the energy above the hull may be too low.", "Another structure of this formula, one built by analogy in space group P2_1/c, lies 39 meV per atom below the crystal.", "The lowest calculated mixture of competing phases rests on the fitted energy of Co, with which that metal's compounds are usually off by 0.1 eV for each of its atoms, and seldom by over 0.3. Alloys and other metal-rich compounds of Co are left out in r²SCAN+U, and one of them might lower the mixture.", "The crystal comes out as a metal with its U, which suits insulators: a U favours moments, and an order of charges or orbitals that would open a gap can be missed.", "Spin–orbit coupling takes the ground state's density of states at the Fermi level from 0.40 to 0.63 per eV per atom. So large a change may come from a sharp peak, and is then unreliable."]}, "run_times": {"this_property": ["HSE06 single point with band energies, 2 runs (14 atoms, 96 k-points, bands at 11 k-points, spin-polarised): 28 to 87 min each on 16 vCPUs.", "PBEsol+U single point, 3 runs (14 atoms, 16 k-points, spin-polarised): 17 s to 2.3 min each on 4 vCPUs (Intel Xeon), summing to 3.3 min.", "PBEsol+U search for the lowest filling of the orbitals (14 atoms, 16 k-points, spin-polarised, light settings): 7.5 min on 4 vCPUs (Intel Xeon).", "HSE06 single point with band energies, with its SCF unconverged, 4 runs (14 atoms, 96 k-points, bands at 11 k-points, spin-polarised): 5.7 to 13 min each on 16 vCPUs (Intel Xeon), summing to 37 min.", "Together these used 41 vCPU-hours."]}}